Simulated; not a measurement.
{"formula": "CoRh3Pt12", "space_group": "P4/mmm", "property": "magnetic ground state among collinear orders", "method": {"name": "r²SCAN", "program": "dft", "known_error": "On metals of V to Ni other than oxides and halides in our tests, it told rightly whether a magnet has a net moment or is an antiferromagnet in 82 of 96, made strong magnets' net moments 14% too large on average, and gave moments to 13 of 22 that have no magnetic order. Its competing phases and elements may have used any of our builds. Put on one zero, their energies agreed within 0.13 meV per atom in nine of ten, but about one magnetic run in fifty ended in another state."}, "notes": ["The moments are spins alone, and a site's is that within a sphere whose radius is about 0.4 of its atom's shortest bond.", "A label such as Rh1 counts that element's sites, in the structure's order.", "The values with spin–orbit coupling rest on a further run, with no atom moved and the spins started along c. All the others leave it out.", "Moments that are too large can reverse the polarisation's sign, as they do in iron.", "r²SCAN puts the magnetic metals Cr, Fe and Co too low in energy beside many of their compounds, so one that has been made can seem unstable, most of all where that element is among its competing phases.", "In our tests r²SCAN made most magnetic metals' net moments too large, a few by over half. A weak moment can be several times too large, and even a large one may not be real.", "The magnetic orders were compared without spin–orbit coupling, which is strong on Rh, and can change which is lowest."], "caution": "Some of these results are doubtful; see the notes after them.", "structure": {"cell": {"a": 3.898, "c": 15.627}, "sites": [["Co", "1a", 0, 0, 0], ["Rh", "1b", 0, 0, 0.5], ["Rh", "2g", 0, 0, 0.2504], ["Pt", "1c", 0.5, 0.5, 0], ["Pt", "1d", 0.5, 0.5, 0.5], ["Pt", "2h", 0.5, 0.5, 0.2477], ["Pt", "4i", 0, 0.5, 0.122], ["Pt", "4i", 0, 0.5, 0.3744]], "relaxed_in": "r²SCAN", "starting_structure": "a calculated one from the Alexandria database"}, "values": {"magnetic_order": "ferromagnetic", "kind_of_order_is_decided_in_this_method": true, "net_moment_μB_per_formula_unit": 8.76, "magnetisation_T": 0.43, "site_moments_μB": {"Co": 2.31, "Rh1": 0.61, "Rh2": 0.82, "Pt1": 0.36, "Pt2": 0.41, "Pt3": 0.35, "Pt4": 0.37, "Pt5": 0.39}, "spin_polarisation_at_fermi_level_percent": -9, "with_spin_orbit": {"sizes_of_spin_moments_μB": {"Co": 2.3, "Rh": 0.44, "Pt": 0.23}, "net_spin_moment_μB_per_formula_unit": 6.21}, "without_it_on_the_same_k_points": {"sizes_of_spin_moments_μB": {"Co": 2.31, "Rh": {"from": 0.51, "to": 0.73}, "Pt": 0.34}, "net_spin_moment_μB_per_formula_unit": 8.06}, "list_of_orders": [{"order": "spins opposed in none of the Co–Co pairs at 3.90 Å, none of the Co–Rh2 pairs at 3.91 Å and all of the Rh2–Rh2 pairs at 7.80 Å", "energy_meV_per_magnetic_atom": -3.1}, {"order": "parallel spins", "energy_meV_per_magnetic_atom": 0}, {"order": "parallel spins on Co with Rh2 opposed", "energy_meV_per_magnetic_atom": 6.8}, {"order": "spins opposed in all of the Co–Co pairs at 3.90 Å, none of the Co–Rh2 pairs at 3.91 Å and all of the Rh2–Rh2 pairs at 7.80 Å (0.5 μB on Rh)", "energy_meV_per_magnetic_atom": 69}]}, "ground_state": {"method": "r²SCAN", "program": "dft", "energy_above_hull_meV_per_atom": 12}, "notes_on_the_results": {"notes": ["By their coarse meshes of k-points, the list's energies can be several meV off.", "The polarisation is averaged over about 0.1 eV, and is negative since it favours the minority spin.", "This is the lowest state found from nine collinear starts. The list's distances and energies, per Co, are from rougher runs with fewer k-points, on the structure relaxed from parallel spins. With the two compared states relaxed and with the full k-points, the best other state lies 23 meV per Co higher. Most of the moment lies outside the spheres of the atoms that count as magnetic, so these energies aren't couplings between those atoms' spins. The list leaves out further states, from +82 up."]}}